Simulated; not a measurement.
{"material": "ScPd on GaN(0001)", "family": "contacts to nitride semiconductors", "design": {"semiconductor": "GaN", "face": "(0001)", "contact": "ScPd"}, "name": "ScPd on GaN(0001)", "semiconductor": "GaN", "semiconductor_face": "(0001)", "contact": "ScPd", "contact_structure": "relaxed from COD 1523179", "contact_space_group": "Pm-3m", "spin": "none, so any magnetic order is left out", "terminating_element": null, "segregated_element": null, "method": "Periodic cells of alternating semiconductor and contact, each with two interfaces and its own orientation of the contact, which takes the strain. The learned potential PET-MAD chose each cell's endings and arrangement. Our DFT code then relaxed all but the semiconductor's middle in r²SCAN (PAW, 480 eV). A barrier joins r²SCAN's Fermi level to the bulk's HSE06 band edges through the electrostatic potential in that middle, with spin–orbit coupling in the valence edge. It is the named face's, and the interface energy is the mean of that face's and the opposite one's. The interface energy is against the bulk semiconductor and the strained contact, whose strain energy is the learned potential's, at the chemical potentials given, which are in the middle of any range that is left free, and against the pure element for any added atoms. That with no reservoir has each cell at the potentials that favour it least, of those that the two crystals allow. A relaxation has settled once its forces are under 0.12 eV/Å and the next step promises under 0.03 eV, or once they are under 0.35 eV/Å and two steps have gained under 0.03 eV.", "check_against_measurements": {"summary": "This method failed its comparison with measurements on such contacts. Against published electron barriers of 13 contacts on GaN and AlN, it was 1.16 eV off (root mean square), though studies of n-type and p-type layers differ by more than that among themselves. Within one study, the difference between two contacts was 1.00 eV off, which is worse than the 0.42 eV of predicting none. AlGaN₂, BN, most compounds and interface energies are unchecked. That comparison came before the search was made to favour stoichiometric faces, and a rerun of most of its cases was still worse than predicting none. The calculated gaps of GaN and AlN are 3.15 and 5.61 eV, against a measured 3.43 (Liu et al., MRS Proceedings) and 6.02 (Physical Review B 82, 075208, 2010). So these values are this method's, and aren't known to be a real contact's.", "properties": {}}, "notes": ["on this polar face the barrier is rough, as the potential's slope in the semiconductor's middle is followed in a straight line to the face", "every interface is clean and at 0 K; the search lets the outer 3 to 4 Å of each crystal mix, which for a reactive metal can take up most or all of the contact, as that may be only 11 Å thick", "the search is short and can miss the lowest arrangement, and the barriers have no image lowering or band bending", "the k-mesh is shifted to leave out the zone's centre, so states at a band's very edge aren't sampled; a negative barrier means that the Fermi level lies in the band, and its size is rough", "VASP supplied the band edges' small steps from the k-mesh to the true extrema, and the spin–orbit shift", "in choosing the cells, any more or less N than a stoichiometric face has was priced at whichever end of the semiconductor's range of chemical potentials favours it least", "the search could add or remove outer atoms, so the element that meets the contact needn't be the one that usually ends this face"], "caution": "Some of these results are doubtful; see the notes after them.", "electron_barrier_eV": 0.5, "hole_barrier_eV": 2.65, "hse06_band_gap_eV": 3.15, "interface_energy_J_per_m2": 0.72, "interface_energy_with_no_reservoir_J_per_m2": 1.13, "values_are": "means over the cells", "cells_without_a_result": 0, "barrier_standard_error_eV": 0.19, "barrier_standard_error_is": "from the 0.27 eV by which such a contact's cells usually scatter", "chemical_potentials_against_the_elements_eV": {"Ga": -0.65, "N": -0.65, "Sc": -0.93, "Pd": -0.93}, "cells": [{"contact_face": "(111)", "contact_strains_percent": [4.6, 4.6], "area_angstrom2": 61.6, "formula": "Ga61N63Pd21Sc24", "electron_barrier_eV": 0.42, "hole_barrier_eV": 2.74, "interface_energy_J_per_m2": 0.53, "rough_electron_barrier_at_the_opposite_face_eV": 1.09, "k_mesh": [4, 4, 1], "largest_force_eV_per_angstrom": 0.089, "relaxation_settled": true, "thickest_mixed_layer_angstrom": 2.3, "contact_atoms": 45, "contact_atoms_over_3.6_angstrom_from_the_semiconductors": 28, "structure_from_the_learned_potential": {"lattice_angstrom": [[-1.594, 8.284, 0.0], [-6.377, -5.523, 0.0], [3.63, -0.944, 37.388]], "species": ["Pd", "Pd", "Pd", "Sc", "Sc", "Sc", "Pd", "Pd", "Pd", "Sc", "Sc", "Sc", "N", "N", "N", "N", "N", "N", "N", "Ga", "Ga", "Ga", "Ga", "Ga", "Ga", "Ga", "N", "N", "N", "N", "N", "N", "N", "Ga", "Ga", "Ga", "Ga", "Ga", "Ga", "Ga", "N", "N", "N", "N", "N", "N", "N", "Ga", "Ga", "Ga", "Ga", "Ga", "Ga", "Ga", "N", "N", "N", "N", "N", "N", "N", "Ga", "Ga", "Ga", "Ga", "Ga", "Ga", "Ga", "N", "N", "N", "N", "N", "N", "N", "Ga", "Ga", "Ga", "Ga", "Ga", "Ga", "Ga", "N", "N", "N", "N", "N", "N", "N", "Ga", "Ga", "Ga", "Ga", "Ga", "Ga", "Ga", "N", "N", "N", "N", "N", "N", "N", "Ga", "Ga", "Ga", "Ga", "Ga", "Ga", "Ga", "Ga", "Ga", "N", "N", "N", "N", "N", "N", "Ga", "Ga", "Ga", "N", "Ga", "Ga", "N", "N", "Sc", "N", "Ga", "N", "N", "Ga", "Sc", "Ga", "Ga", "N", "N", "Sc", "Ga", "Pd", "Pd", "Pd", "Sc", "Sc", "Sc", "Pd", "Pd", "Pd", "Sc", "Sc", "Sc", "Pd", "Pd", "Pd", "Sc", "Sc", "Sc", "Pd", "Pd", "Pd", "Sc", "Sc", "Sc", "Pd", "Pd", "Pd", "Sc", "Sc", "Sc"], "cartesian_positions_angstrom": [[-3.236, 5.543, -15.384], [-6.436, -3.618, -14.976], [-4.849, 0.915, -14.978], [-5.376, 3.627, -14.389], [-6.882, -0.866, -14.153], [-2.212, 0.078, -14.341], [-2.698, 2.885, -13.628], [-7.628, 1.904, -13.645], [-4.232, -1.941, -13.625], [-3.283, 5.563, -12.693], [-6.384, -3.704, -12.126], [-4.765, 0.943, -12.031], [-4.766, 2.672, -10.794], [-3.265, 0.039, -10.808], [-6.303, 0.052, -10.831], [-3.192, 5.525, -10.685], [-1.445, 2.72, -10.709], [-4.884, -2.869, -10.715], [-0.034, 0.142, -10.7], [-1.629, -0.847, -10.145], [-1.514, 4.602, -10.166], [-4.824, 4.531, -10.145], [-3.085, 1.891, -10.058], [-4.787, -1.027, -10.076], [-6.464, 1.896, -10.066], [-6.37, -3.678, -9.675], [-1.603, -0.903, -8.164], [-1.572, 4.604, -8.176], [-4.789, 4.586, -8.164], [-3.172, 1.857, -8.117], [-4.774, -0.938, -8.129], [-6.394, 1.842, -8.123], [-6.373, -3.679, -7.846], [-3.184, 5.523, -7.541], [-3.184, 0.008, -7.483], [-6.37, -0.008, -7.486], [-4.789, 2.761, -7.482], [-4.72, -2.749, -7.4], [-1.613, 8.229, -7.4], [-1.628, 2.812, -7.401], [-4.761, -2.756, -5.476], [-6.373, -0.002, -5.532], [-3.187, 0.004, -5.53], [-4.785, 2.76, -5.53], [-0.005, -0.019, -5.476], [-1.606, 2.778, -5.476], [-3.186, 5.522, -5.562], [-6.375, -3.681, -4.868], [-1.597, 4.622, -4.866], [-4.778, -0.911, -4.863], [-6.37, 1.834, -4.864], [-1.606, -0.933, -4.866], [-3.195, 1.84, -4.864], [-4.762, 4.597, -4.866], [-6.377, -3.682, -2.917], [-1.594, 4.602, -2.917], [-4.783, -0.92, -2.917], [-6.377, 1.841, -2.917], [-1.594, -0.92, -2.917], [-3.188, 1.841, -2.917], [-4.783, 4.602, -2.917], [-4.783, -2.761, -2.277], [-6.377, 0.0, -2.277], [-3.188, 0.0, -2.277], [-4.783, 2.761, -2.277], [0.0, 0.0, -2.277], [-1.594, 2.761, -2.277], [-3.188, 5.522, -2.277], [-4.783, -2.761, -0.32], [-6.377, 0.0, -0.32], [-3.188, 0.0, -0.32], [-4.783, 2.761, -0.32], [0.0, 0.0, -0.32], [-1.594, 2.761, -0.32], [-3.188, 5.522, -0.32], [-6.377, -3.682, 0.32], [-1.594, 4.602, 0.32], [-4.783, -0.92, 0.32], [-6.377, 1.841, 0.32], [-1.594, -0.92, 0.32], [-3.188, 1.841, 0.32], [-4.783, 4.602, 0.32], [-6.377, -3.682, 2.277], [-1.594, 4.602, 2.277], [-4.783, -0.92, 2.277], [-6.377, 1.841, 2.277], [-1.594, -0.92, 2.277], [-3.188, 1.841, 2.277], [-4.783, 4.602, 2.277], [-4.783, -2.761, 2.917], [-6.377, 0.0, 2.917], [-3.188, 0.0, 2.917], [-4.783, 2.761, 2.917], [0.0, 0.0, 2.917], [-1.594, 2.761, 2.917], [-3.188, 5.522, 2.917], [-4.777, -2.77, 4.894], [-6.381, -0.008, 4.926], [-3.191, 0.015, 4.898], [-4.767, 2.764, 4.888], [-0.002, 0.004, 4.919], [-1.606, 2.762, 4.886], [-3.202, 5.512, 4.884], [-6.389, -3.647, 5.478], [-1.628, 4.588, 5.488], [-4.759, -0.938, 5.479], [-6.347, 1.857, 5.443], [-1.617, -0.942, 5.466], [-3.187, 1.855, 5.55], [-4.782, 4.589, 5.534], [-6.381, -0.011, 7.759], [-0.02, 0.0, 7.747], [-6.4, -3.67, 7.479], [-1.61, 4.594, 7.496], [-4.778, 4.58, 7.493], [-6.36, 1.853, 7.511], [-3.188, 1.879, 7.524], [-4.772, -0.94, 7.503], [-4.776, -2.816, 8.131], [-3.207, 5.51, 8.162], [-3.164, 0.026, 8.097], [-1.604, -0.948, 7.457], [-1.585, 2.777, 8.218], [-4.779, 2.777, 8.252], [-4.812, -2.906, 10.024], [-3.194, 5.527, 10.084], [-4.72, -0.984, 10.782], [-3.115, 0.021, 9.98], [-1.764, -1.013, 10.91], [-1.49, 2.887, 10.164], [-4.861, 2.746, 10.186], [-4.827, 4.604, 10.918], [-3.126, 1.862, 10.908], [-6.358, -3.521, 11.025], [-1.741, 4.62, 11.01], [-0.283, 0.105, 11.4], [-6.448, -0.042, 11.375], [-6.318, 2.011, 11.555], [-3.261, -1.331, 13.084], [-5.028, -3.238, 13.183], [-2.715, 5.442, 13.216], [-3.952, 1.14, 13.298], [-0.883, 0.246, 13.462], [-6.251, -0.671, 13.484], [-4.363, 3.659, 14.086], [-6.488, 1.929, 14.752], [-1.61, 2.852, 14.585], [-3.235, -2.123, 15.352], [-3.742, 0.722, 15.777], [-5.519, -3.602, 15.774], [-2.174, 5.628, 15.777], [-1.12, -0.028, 16.666], [-4.399, 3.734, 16.885], [-5.996, -0.872, 16.495], [-6.423, 1.874, 17.534], [-1.765, 2.784, 17.415], [-3.294, -1.842, 17.888], [-3.773, 1.076, 18.459], [-5.506, -3.757, 18.501], [-2.235, 5.49, 18.502], [-1.141, 0.05, 19.452], [-4.34, 3.634, 19.562], [-6.022, -0.912, 19.299], [-6.51, 1.794, 20.324], [-1.643, 2.787, 20.25], [-3.256, -1.865, 20.592], [-3.863, 0.839, 21.215], [-5.396, -3.629, 21.235], [-2.245, 5.531, 21.242]]}, "structure_relaxed_in_r2scan": {"lattice_angstrom": [[-1.594, 8.284, 0.0], [-6.377, -5.523, 0.0], [3.735, -0.968, 37.335]], "species": ["Pd", "Pd", "Pd", "Sc", "Sc", "Sc", "Pd", "Pd", "Pd", "Sc", "Sc", "Sc", "N", "N", "N", "N", "N", "N", "N", "Ga", "Ga", "Ga", "Ga", "Ga", "Ga", "Ga", "N", "N", "N", "N", "N", "N", "N", "Ga", "Ga", "Ga", "Ga", "Ga", "Ga", "Ga", "N", "N", "N", "N", "N", "N", "N", "Ga", "Ga", "Ga", "Ga", "Ga", "Ga", "Ga", "N", "N", "N", "N", "N", "N", "N", "Ga", "Ga", "Ga", "Ga", "Ga", "Ga", "Ga", "N", "N", "N", "N", "N", "N", "N", "Ga", "Ga", "Ga", "Ga", "Ga", "Ga", "Ga", "N", "N", "N", "N", "N", "N", "N", "Ga", "Ga", "Ga", "Ga", "Ga", "Ga", "Ga", "N", "N", "N", "N", "N", "N", "N", "Ga", "Ga", "Ga", "Ga", "Ga", "Ga", "Ga", "Ga", "Ga", "N", "N", "N", "N", "N", "N", "Ga", "Ga", "Ga", "N", "Ga", "Ga", "N", "N", "Sc", "N", "Ga", "N", "N", "Ga", "Sc", "Ga", "Ga", "N", "N", "Sc", "Ga", "Pd", "Pd", "Pd", "Sc", "Sc", "Sc", "Pd", "Pd", "Pd", "Sc", "Sc", "Sc", "Pd", "Pd", "Pd", "Sc", "Sc", "Sc", "Pd", "Pd", "Pd", "Sc", "Sc", "Sc", "Pd", "Pd", "Pd", "Sc", "Sc", "Sc"], "cartesian_positions_angstrom": [[-3.195, 5.559, -15.393], [-6.394, -3.648, -15.016], [-4.831, 0.937, -15.017], [-5.371, 3.599, -14.344], [-6.853, -0.874, -14.243], [-2.212, 0.097, -14.385], [-2.655, 2.878, -13.638], [-7.62, 1.873, -13.662], [-4.202, -1.942, -13.598], [-3.236, 5.544, -12.734], [-6.389, -3.692, -12.173], [-4.763, 0.934, -12.053], [-4.77, 2.673, -10.774], [-3.269, 0.036, -10.776], [-6.306, 0.051, -10.796], [-3.191, 5.524, -10.701], [-1.454, 2.715, -10.674], [-4.891, -2.863, -10.676], [-0.033, 0.14, -10.676], [-1.628, -0.851, -10.163], [-1.519, 4.597, -10.177], [-4.827, 4.538, -10.164], [-3.095, 1.886, -10.06], [-4.792, -1.022, -10.072], [-6.462, 1.894, -10.072], [-6.375, -3.682, -9.693], [-1.605, -0.908, -8.153], [-1.578, 4.604, -8.159], [-4.788, 4.586, -8.153], [-3.176, 1.854, -8.098], [-4.778, -0.938, -8.105], [-6.394, 1.843, -8.105], [-6.376, -3.683, -7.851], [-3.187, 5.521, -7.547], [-3.186, 0.004, -7.49], [-6.375, -0.007, -7.492], [-4.79, 2.761, -7.491], [-4.727, -2.754, -7.413], [-1.615, 8.231, -7.412], [-1.626, 2.806, -7.412], [-4.764, -2.759, -5.472], [-6.374, -0.003, -5.521], [-3.188, 0.003, -5.52], [-4.786, 2.759, -5.52], [-0.006, -0.018, -5.472], [-1.606, 2.776, -5.472], [-3.188, 5.522, -5.55], [-6.376, -3.682, -4.878], [-1.598, 4.619, -4.874], [-4.78, -0.914, -4.873], [-6.372, 1.834, -4.873], [-1.607, -0.933, -4.875], [-3.196, 1.84, -4.873], [-4.766, 4.597, -4.875], [-6.377, -3.682, -2.917], [-1.594, 4.602, -2.917], [-4.783, -0.92, -2.917], [-6.377, 1.841, -2.917], [-1.594, -0.92, -2.917], [-3.188, 1.841, -2.917], [-4.783, 4.602, -2.917], [-4.783, -2.761, -2.277], [-6.377, 0.0, -2.277], [-3.188, 0.0, -2.277], [-4.783, 2.761, -2.277], [0.0, 0.0, -2.277], [-1.594, 2.761, -2.277], [-3.188, 5.522, -2.277], [-4.783, -2.761, -0.32], [-6.377, 0.0, -0.32], [-3.188, 0.0, -0.32], [-4.783, 2.761, -0.32], [0.0, 0.0, -0.32], [-1.594, 2.761, -0.32], [-3.188, 5.522, -0.32], [-6.377, -3.682, 0.32], [-1.594, 4.602, 0.32], [-4.783, -0.92, 0.32], [-6.377, 1.841, 0.32], [-1.594, -0.92, 0.32], [-3.188, 1.841, 0.32], [-4.783, 4.602, 0.32], [-6.377, -3.682, 2.277], [-1.594, 4.602, 2.277], [-4.783, -0.92, 2.277], [-6.377, 1.841, 2.277], [-1.594, -0.92, 2.277], [-3.188, 1.841, 2.277], [-4.783, 4.602, 2.277], [-4.783, -2.761, 2.917], [-6.377, 0.0, 2.917], [-3.188, 0.0, 2.917], [-4.783, 2.761, 2.917], [0.0, 0.0, 2.917], [-1.594, 2.761, 2.917], [-3.188, 5.522, 2.917], [-4.786, -2.75, 4.873], [-6.386, 0.003, 4.871], [-3.203, 0.014, 4.878], [-4.782, 2.763, 4.866], [-0.004, 0.005, 4.888], [-1.607, 2.778, 4.867], [-3.197, 5.518, 4.866], [-6.393, -3.648, 5.477], [-1.602, 4.612, 5.535], [-4.799, -0.91, 5.532], [-6.356, 1.834, 5.493], [-1.624, -0.932, 5.473], [-3.19, 1.861, 5.54], [-4.788, 4.598, 5.518], [-6.417, 0.02, 8.182], [-0.018, 0.01, 7.773], [-6.411, -3.662, 7.45], [-1.605, 4.618, 7.477], [-4.79, 4.6, 7.45], [-6.374, 1.855, 7.475], [-3.194, 1.879, 7.488], [-4.815, -0.904, 7.481], [-4.786, -2.776, 8.097], [-3.21, 5.511, 8.142], [-3.2, 0.026, 8.092], [-1.613, -0.929, 7.446], [-1.597, 2.798, 8.19], [-4.792, 2.79, 8.197], [-4.81, -2.883, 9.98], [-3.243, 5.518, 10.059], [-4.798, -0.962, 10.736], [-3.145, 0.019, 9.977], [-1.773, -1.017, 10.88], [-1.514, 2.868, 10.123], [-4.831, 2.775, 10.12], [-4.837, 4.605, 10.873], [-3.136, 1.862, 10.901], [-6.353, -3.483, 11.022], [-1.64, 4.689, 10.878], [-0.249, 0.102, 11.264], [-6.471, 0.116, 10.105], [-6.363, 1.863, 11.231], [-3.192, -1.288, 13.042], [-4.952, -3.208, 13.107], [-2.494, 5.495, 13.135], [-4.321, 0.995, 13.161], [-0.725, 0.208, 13.364], [-6.283, -0.948, 13.767], [-4.314, 3.653, 13.952], [-6.534, 1.908, 14.714], [-1.753, 2.621, 14.724], [-3.144, -2.182, 15.248], [-3.687, 0.74, 15.66], [-5.421, -3.656, 15.731], [-2.158, 5.604, 15.793], [-1.099, -0.026, 16.53], [-4.283, 3.689, 16.752], [-5.89, -0.881, 16.542], [-6.391, 1.862, 17.459], [-1.689, 2.73, 17.46], [-3.276, -1.854, 17.786], [-3.761, 1.028, 18.35], [-5.473, -3.762, 18.457], [-2.154, 5.496, 18.504], [-1.096, -0.004, 19.379], [-4.308, 3.631, 19.452], [-5.952, -0.931, 19.296], [-6.503, 1.78, 20.254], [-1.647, 2.741, 20.294], [-3.119, -1.894, 20.476], [-3.768, 0.866, 21.131], [-5.338, -3.664, 21.168], [-2.144, 5.47, 21.209]]}}, {"contact_face": "(110)", "contact_strains_percent": [5.9, -5.1], "area_angstrom2": 61.6, "formula": "Ga61N63Pd24Sc25", "electron_barrier_eV": 0.58, "hole_barrier_eV": 2.57, "interface_energy_J_per_m2": 0.91, "rough_electron_barrier_at_the_opposite_face_eV": 0.73, "depth_of_the_deepest_atom_whose_bonding_differs_from_the_bulks_angstrom": 5.2, "k_mesh": [6, 2, 1], "largest_force_eV_per_angstrom": 0.091, "relaxation_settled": true, "thickest_mixed_layer_angstrom": 2.5, "contact_atoms": 49, "contact_atoms_over_3.6_angstrom_from_the_semiconductors": 28, "structure_from_the_learned_potential": {"lattice_angstrom": [[0.0, 5.523, 0.0], [-11.159, -2.761, 0.0], [3.574, 3.412, 38.07]], "species": ["Sc", "Sc", "Sc", "Pd", "Pd", "Pd", "Sc", "Pd", "Pd", "Pd", "Pd", "Ga", "Sc", "Sc", "Sc", "N", "N", "N", "N", "N", "N", "N", "Sc", "Ga", "Ga", "Ga", "Ga", "Ga", "Ga", "N", "N", "N", "N", "N", "N", "N", "Ga", "Ga", "Ga", "Ga", "Ga", "Ga", "Ga", "N", "N", "N", "N", "N", "N", "N", "Ga", "Ga", "Ga", "Ga", "Ga", "Ga", "Ga", "N", "N", "N", "N", "N", "N", "N", "Ga", "Ga", "Ga", "Ga", "Ga", "Ga", "Ga", "N", "N", "N", "N", "N", "N", "N", "Ga", "Ga", "Ga", "Ga", "Ga", "Ga", "Ga", "N", "N", "N", "N", "N", "N", "N", "Ga", "Ga", "Ga", "Ga", "Ga", "Ga", "Ga", "N", "N", "N", "N", "N", "N", "N", "Ga", "Ga", "Ga", "Ga", "Ga", "Ga", "Ga", "Ga", "N", "Ga", "Ga", "Ga", "N", "N", "N", "N", "N", "N", "Ga", "Ga", "Ga", "Ga", "N", "N", "Ga", "N", "Sc", "Sc", "N", "N", "N", "Ga", "N", "Ga", "Ga", "Sc", "Sc", "Sc", "Pd", "Pd", "Pd", "Pd", "Pd", "Sc", "Sc", "Sc", "Pd", "Pd", "Sc", "Pd", "Pd", "Sc", "Pd", "Sc", "Pd", "Sc", "Pd", "Sc", "Pd", "Sc", "Pd", "Sc", "Pd", "Sc", "Pd", "Sc", "Pd"], "cartesian_positions_angstrom": [[-2.109, 0.575, -15.146], [-4.956, 4.234, -15.058], [-10.548, -0.112, -14.979], [-4.785, 1.492, -15.081], [-2.222, 3.392, -15.023], [-7.801, -0.865, -14.901], [-7.584, 1.96, -14.78], [-10.399, 2.649, -14.829], [-1.027, 1.561, -13.096], [-9.146, 0.834, -12.968], [-3.456, -0.24, -13.001], [-6.228, -0.3, -12.793], [-3.702, 2.555, -12.594], [-0.754, 4.254, -12.451], [-9.496, -1.847, -12.18], [-8.167, 2.814, -10.835], [-6.365, -0.139, -10.832], [-0.013, 5.504, -10.803], [-4.615, 2.792, -10.78], [-1.587, 2.87, -10.809], [-9.589, -0.094, -10.766], [-3.142, 0.072, -10.694], [-6.395, 1.873, -10.267], [-4.71, -0.906, -10.118], [-0.077, 1.85, -10.064], [-9.608, 1.75, -10.056], [-7.95, -0.929, -10.033], [-3.114, 1.858, -9.971], [-1.652, 4.663, -9.936], [-4.776, -0.911, -8.144], [-6.375, 1.841, -8.144], [-9.573, 1.822, -8.123], [-0.013, 1.835, -8.126], [-7.962, -0.925, -8.11], [-3.168, 1.856, -8.062], [-1.588, 4.61, -8.044], [-4.801, 2.776, -7.472], [-6.362, 0.015, -7.473], [-7.958, 2.744, -7.472], [-9.564, -0.014, -7.461], [-3.209, 0.005, -7.43], [-11.142, 2.766, -7.44], [-1.581, 2.762, -7.413], [-9.565, -0.004, -5.521], [-6.374, -0.002, -5.524], [-7.974, 2.759, -5.525], [-3.193, 0.002, -5.498], [-4.784, 2.765, -5.522], [0.008, 0.003, -5.506], [-1.587, 2.763, -5.489], [0.007, 1.841, -4.854], [-7.966, -0.923, -4.871], [-9.558, 1.838, -4.864], [-4.788, -0.922, -4.862], [-6.376, 1.84, -4.872], [-1.592, 4.609, -4.859], [-3.194, 1.847, -4.862], [0.0, 1.841, -2.917], [-7.971, -0.92, -2.917], [-9.565, 1.841, -2.917], [-4.783, -0.92, -2.917], [-6.377, 1.841, -2.917], [-1.594, 4.602, -2.917], [-3.188, 1.841, -2.917], [-9.565, 0.0, -2.277], [-6.377, 0.0, -2.277], [-7.971, 2.761, -2.277], [-3.188, 0.0, -2.277], [-4.783, 2.761, -2.277], [0.0, 0.0, -2.277], [-1.594, 2.761, -2.277], [-9.565, 0.0, -0.32], [-6.377, 0.0, -0.32], [-7.971, 2.761, -0.32], [-3.188, 0.0, -0.32], [-4.783, 2.761, -0.32], [0.0, 0.0, -0.32], [-1.594, 2.761, -0.32], [0.0, 1.841, 0.32], [-7.971, -0.92, 0.32], [-9.565, 1.841, 0.32], [-4.783, -0.92, 0.32], [-6.377, 1.841, 0.32], [-1.594, 4.602, 0.32], [-3.188, 1.841, 0.32], [0.0, 1.841, 2.277], [-7.971, -0.92, 2.277], [-9.565, 1.841, 2.277], [-4.783, -0.92, 2.277], [-6.377, 1.841, 2.277], [-1.594, 4.602, 2.277], [-3.188, 1.841, 2.277], [-9.565, 0.0, 2.917], [-6.377, 0.0, 2.917], [-7.971, 2.761, 2.917], [-3.188, 0.0, 2.917], [-4.783, 2.761, 2.917], [0.0, 0.0, 2.917], [-1.594, 2.761, 2.917], [-9.56, 0.031, 4.828], [-6.389, -0.019, 4.908], [-7.909, 2.782, 4.832], [-3.213, -0.033, 4.971], [-4.808, 2.732, 4.917], [0.009, 0.044, 4.904], [-1.636, 2.783, 4.877], [0.013, 1.925, 5.578], [-8.011, -0.919, 5.493], [-9.529, 1.868, 5.518], [-4.856, -0.973, 5.546], [-6.392, 1.797, 5.556], [-1.542, 4.615, 5.511], [-3.214, 1.84, 5.489], [-3.282, -0.148, 7.794], [-1.625, 4.474, 7.592], [-9.919, -0.26, 7.875], [-8.371, 2.46, 7.635], [-1.42, 2.512, 7.793], [-8.187, -1.083, 7.494], [-3.215, 1.738, 7.536], [-6.522, 1.688, 7.578], [-9.69, 1.52, 8.712], [-0.149, 1.664, 8.973], [-4.93, -1.062, 7.644], [-4.895, 2.57, 8.269], [-0.272, 5.252, 8.755], [-6.652, -0.167, 8.304], [-9.708, 1.488, 10.613], [-4.89, 2.539, 10.246], [-0.361, 4.999, 10.691], [-5.068, -1.165, 10.758], [-6.661, -0.249, 10.298], [-11.25, -1.207, 11.043], [-6.537, 1.615, 11.333], [-8.369, 2.536, 11.533], [-3.59, -0.262, 11.478], [-9.63, -0.044, 11.809], [-3.608, 1.722, 11.516], [-1.856, 2.43, 11.692], [-1.789, 4.385, 11.753], [-7.98, -1.079, 11.822], [-9.204, 1.51, 13.292], [-4.057, -0.34, 13.575], [-1.623, 2.166, 13.746], [-10.104, -1.392, 13.994], [-4.393, 2.428, 13.926], [-6.987, 3.368, 14.0], [-6.698, 0.53, 13.933], [-1.27, 4.895, 14.179], [-8.253, -0.626, 15.894], [-2.76, 3.729, 16.172], [-5.634, 1.707, 16.095], [-2.841, 0.966, 16.18], [-11.079, 0.327, 16.153], [-11.061, -2.444, 16.182], [-8.412, 2.132, 16.184], [-5.4, -1.043, 16.22], [-4.2, -0.022, 18.459], [-4.118, 2.714, 18.482], [-1.361, 1.986, 18.424], [-1.43, 4.742, 18.471], [-6.901, 3.3, 18.454], [-6.996, 0.509, 18.405], [-9.721, 1.227, 18.408], [-9.634, -1.473, 18.416], [-2.806, 3.756, 20.756], [-2.748, 0.985, 20.8], [-11.107, -2.492, 20.706], [-11.157, 0.236, 20.676], [-5.519, 1.554, 20.866], [-5.548, -1.18, 20.807], [-8.291, -0.469, 20.751], [-8.292, 2.313, 20.671]]}, "structure_relaxed_in_r2scan": {"lattice_angstrom": [[0.0, 5.523, 0.0], [-11.159, -2.761, 0.0], [3.538, 3.425, 38.054]], "species": ["Sc", "Sc", "Sc", "Pd", "Pd", "Pd", "Sc", "Pd", "Pd", "Pd", "Pd", "Ga", "Sc", "Sc", "Sc", "N", "N", "N", "N", "N", "N", "N", "Sc", "Ga", "Ga", "Ga", "Ga", "Ga", "Ga", "N", "N", "N", "N", "N", "N", "N", "Ga", "Ga", "Ga", "Ga", "Ga", "Ga", "Ga", "N", "N", "N", "N", "N", "N", "N", "Ga", "Ga", "Ga", "Ga", "Ga", "Ga", "Ga", "N", "N", "N", "N", "N", "N", "N", "Ga", "Ga", "Ga", "Ga", "Ga", "Ga", "Ga", "N", "N", "N", "N", "N", "N", "N", "Ga", "Ga", "Ga", "Ga", "Ga", "Ga", "Ga", "N", "N", "N", "N", "N", "N", "N", "Ga", "Ga", "Ga", "Ga", "Ga", "Ga", "Ga", "N", "N", "N", "N", "N", "N", "N", "Ga", "Ga", "Ga", "Ga", "Ga", "Ga", "Ga", "Ga", "N", "Ga", "Ga", "Ga", "N", "N", "N", "N", "N", "N", "Ga", "Ga", "Ga", "Ga", "N", "N", "Ga", "N", "Sc", "Sc", "N", "N", "N", "Ga", "N", "Ga", "Ga", "Sc", "Sc", "Sc", "Pd", "Pd", "Pd", "Pd", "Pd", "Sc", "Sc", "Sc", "Pd", "Pd", "Sc", "Pd", "Pd", "Sc", "Pd", "Sc", "Pd", "Sc", "Pd", "Sc", "Pd", "Sc", "Pd", "Sc", "Pd", "Sc", "Pd", "Sc", "Pd"], "cartesian_positions_angstrom": [[-2.093, 0.61, -15.156], [-4.95, 4.291, -15.059], [-10.522, -0.102, -14.997], [-4.762, 1.544, -15.092], [-2.223, 3.432, -15.007], [-7.802, -0.914, -14.85], [-7.568, 1.922, -14.835], [-10.361, 2.657, -14.83], [-1.024, 1.593, -13.11], [-9.092, 0.855, -12.981], [-3.468, -0.191, -12.981], [-6.259, -0.312, -12.784], [-3.713, 2.604, -12.621], [-0.738, 4.279, -12.48], [-9.47, -1.816, -12.212], [-8.179, 2.819, -10.808], [-6.379, -0.144, -10.804], [-0.02, 5.495, -10.769], [-4.605, 2.793, -10.774], [-1.578, 2.875, -10.769], [-9.581, -0.091, -10.738], [-3.149, 0.068, -10.656], [-6.396, 1.878, -10.307], [-4.719, -0.904, -10.123], [-0.072, 1.849, -10.078], [-9.618, 1.752, -10.064], [-7.961, -0.926, -10.019], [-3.106, 1.86, -9.985], [-1.654, 4.654, -9.943], [-4.781, -0.914, -8.125], [-6.378, 1.842, -8.153], [-9.574, 1.82, -8.107], [-0.015, 1.833, -8.113], [-7.967, -0.926, -8.086], [-3.173, 1.856, -8.053], [-1.592, 4.609, -8.031], [-4.802, 2.771, -7.484], [-6.365, 0.016, -7.482], [-7.961, 2.74, -7.481], [-9.571, -0.015, -7.465], [-3.209, 0.006, -7.442], [-11.146, 2.764, -7.447], [-1.585, 2.761, -7.421], [-9.567, -0.004, -5.512], [-6.377, 0.001, -5.517], [-7.973, 2.757, -5.519], [-3.194, 0.002, -5.494], [-4.787, 2.764, -5.516], [0.006, 0.002, -5.5], [-1.589, 2.762, -5.483], [0.005, 1.84, -4.861], [-7.968, -0.924, -4.878], [-9.56, 1.837, -4.87], [-4.789, -0.922, -4.871], [-6.377, 1.84, -4.876], [-1.594, 4.608, -4.866], [-3.196, 1.845, -4.87], [0.0, 1.841, -2.917], [-7.971, -0.92, -2.917], [-9.565, 1.841, -2.917], [-4.783, -0.92, -2.917], [-6.377, 1.841, -2.917], [-1.594, 4.602, -2.917], [-3.188, 1.841, -2.917], [-9.565, 0.0, -2.277], [-6.377, 0.0, -2.277], [-7.971, 2.761, -2.277], [-3.188, 0.0, -2.277], [-4.783, 2.761, -2.277], [0.0, 0.0, -2.277], [-1.594, 2.761, -2.277], [-9.565, 0.0, -0.32], [-6.377, 0.0, -0.32], [-7.971, 2.761, -0.32], [-3.188, 0.0, -0.32], [-4.783, 2.761, -0.32], [0.0, 0.0, -0.32], [-1.594, 2.761, -0.32], [0.0, 1.841, 0.32], [-7.971, -0.92, 0.32], [-9.565, 1.841, 0.32], [-4.783, -0.92, 0.32], [-6.377, 1.841, 0.32], [-1.594, 4.602, 0.32], [-3.188, 1.841, 0.32], [0.0, 1.841, 2.277], [-7.971, -0.92, 2.277], [-9.565, 1.841, 2.277], [-4.783, -0.92, 2.277], [-6.377, 1.841, 2.277], [-1.594, 4.602, 2.277], [-3.188, 1.841, 2.277], [-9.565, 0.0, 2.917], [-6.377, 0.0, 2.917], [-7.971, 2.761, 2.917], [-3.188, 0.0, 2.917], [-4.783, 2.761, 2.917], [0.0, 0.0, 2.917], [-1.594, 2.761, 2.917], [-9.544, 0.031, 4.808], [-6.389, -0.018, 4.898], [-7.894, 2.793, 4.798], [-3.215, -0.035, 4.957], [-4.802, 2.73, 4.911], [-0.003, 0.042, 4.89], [-1.632, 2.772, 4.879], [0.036, 1.92, 5.583], [-8.012, -0.93, 5.5], [-9.515, 1.878, 5.536], [-4.86, -0.974, 5.55], [-6.408, 1.8, 5.555], [-1.546, 4.605, 5.521], [-3.213, 1.832, 5.504], [-3.319, -0.151, 7.847], [-1.663, 4.465, 7.6], [-9.935, -0.233, 7.861], [-8.417, 2.45, 7.625], [-1.521, 2.535, 7.929], [-8.202, -1.082, 7.489], [-3.25, 1.73, 7.551], [-6.537, 1.688, 7.551], [-9.706, 1.509, 8.735], [-0.178, 1.672, 8.948], [-4.955, -1.06, 7.615], [-4.951, 2.58, 8.279], [-0.277, 5.256, 8.746], [-6.683, -0.154, 8.302], [-9.754, 1.485, 10.627], [-4.933, 2.55, 10.234], [-0.406, 4.994, 10.654], [-5.115, -1.159, 10.782], [-6.69, -0.232, 10.266], [-11.254, -1.229, 11.06], [-6.574, 1.609, 11.326], [-8.401, 2.553, 11.502], [-3.597, -0.258, 11.419], [-9.647, -0.034, 11.8], [-3.638, 1.738, 11.516], [-1.858, 2.42, 11.641], [-1.808, 4.385, 11.751], [-7.998, -1.071, 11.85], [-9.212, 1.508, 13.301], [-4.038, -0.324, 13.543], [-1.656, 2.194, 13.709], [-10.131, -1.385, 13.976], [-4.412, 2.442, 13.869], [-7.001, 3.372, 13.996], [-6.708, 0.514, 13.886], [-1.277, 4.928, 14.145], [-8.243, -0.635, 15.868], [-2.763, 3.762, 16.124], [-5.64, 1.723, 16.05], [-2.826, 1.008, 16.18], [-11.063, 0.35, 16.118], [-11.056, -2.432, 16.157], [-8.415, 2.116, 16.158], [-5.405, -1.03, 16.195], [-4.21, -0.01, 18.423], [-4.123, 2.729, 18.45], [-1.365, 2.011, 18.383], [-1.448, 4.763, 18.452], [-6.915, 3.319, 18.417], [-7.009, 0.516, 18.374], [-9.738, 1.251, 18.385], [-9.626, -1.455, 18.397], [-2.812, 3.77, 20.714], [-2.77, 1.011, 20.779], [-11.117, -2.442, 20.683], [-11.182, 0.281, 20.648], [-5.537, 1.574, 20.826], [-5.564, -1.166, 20.754], [-8.311, -0.44, 20.727], [-8.289, 2.336, 20.647]]}}], "notes_on_the_results": {"notes": ["in cell 2 one or more of the contact's atoms have at least four N neighbours, as in their nitride, which the mixed layer's thickness can miss; the barrier is that of this reacted interface", "in all of its cells the two crystals have mixed, so the interface isn't abrupt: the barrier there is that of the mixed layer found, and not of the contact's own crystal and face, and the interface energy includes the heat of that reaction, as far as this thin cell and short search let it go", "the search could add or remove atoms at the chemical potentials given, as if from a reservoir, and the interface energy includes what that gained; had the two crystals been their only source, with pure elements left over, the same cells would give 1.13 J/m², or less if those elements reacted in turn"]}, "run_times": ["structure search with the learned potential PET-MAD, 2 runs (169 to 173 atoms): 786 to 808 s each on 16 vCPUs (AMD EPYC).", "r²SCAN relaxation in our DFT code, 2 runs (169 to 173 atoms): 427 to 1,070 s each on 16 vCPUs (AMD EPYC, Intel Xeon).", "r²SCAN single point in our DFT code (169 atoms): 1,280 s on 16 vCPUs (AMD EPYC).", "r²SCAN single point in our DFT code (173 atoms): 226 s on 16 vCPUs (AMD EPYC)."]}